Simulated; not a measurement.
{"material": "amorphous Ge₂₀Sb₂₀Sn₁₃S₄₇", "family": "selector and phase-change alloys", "design": {"base": "S", "second": "Sn", "second_percent": 13, "third": "Sb", "third_percent": 20, "fourth": "Ge", "fourth_percent": 20}, "nominal_atomic_percent": {"Ge": 20.0, "S": 47.0, "Sb": 20.0, "Sn": 13.0}, "method": "One cell of this glass, which learned potentials quenched from the melt and DFT then relaxed. One cell's values scatter about the glass's. The melts were cooled under a load, which was chosen to bring six trial glasses near their measured densities. So fast a quench leaves more disorder than a real glass has, and the composition may really crystallise or unmix. VASP then calculated the cells in r²SCAN+rVV10 at one k-point, without spin. A cell counts as relaxed if no force is over 0.15 eV/Å. A learned potential proposes how the ions follow a strain or a field, and directions in which it slides are pinned. That can leave one cell's modulus a fifth too high. The moduli are Voigt's averages, an upper bound. Neighbours are counted within 0.4 Å of the sum of their covalent radii but not across four-membered rings, and their means are over the atoms. The mean bond length averages each kind of bond's median. The formation energy is from the elements' crystals and molecules, whose runs had their own cutoff and k-meshes, with no correction. The electrons' responses are plain r²SCAN's. The spectrum is of independent electrons on a finer mesh, with the empty bands raised by HSE06's shift. Tauc's line is fitted where α is 100,000 to 400,000 per cm. The index is at 1550 nm, from that spectrum alone. The index leaves out the defects' absorption, below the Tauc gap or under 0.25 eV in r²SCAN. A nearly gapless cell's index can be a fifth from the others'.", "check_against_measurements": {"summary": "Against measurements on chalcogenide films and glasses, this method's mean error, and its root-mean-square error in a change, were: density 3% low and 4% (32 cases, and 1 with no value); Young's modulus 14% low and 20% (32 cases); index 7% high and 11% (18 cases); dielectric constant κ 4% high and 24% (8 cases, and 2 with no value); Tauc gap 22% low and 29% (27 cases). Over amorphous materials of all sorts, they were 1% high and 2% for 50 bond lengths, and 1% high and 13% for 53 coordination numbers. Between like materials the Tauc gap did no better than predicting no change. There were too few cases to judge dielectric constant κ. No formation energy or thermal conductivity was compared.", "properties": {"density": {"bar": "met", "least_change_taken_as_resolved": "10%"}, "Young's modulus": {"bar": "missed, with an error in a change of 20%, against a bar of 13% and 44% for predicting no change", "least_change_taken_as_resolved": "22%"}, "refractive index": {"bar": "missed, with an error in a change of 11%, against a bar of 3.5% and 22% for predicting no change", "least_change_taken_as_resolved": "13%"}, "mean bond length": {"bar": "missed, with an error in a change of 2.7% among films, against a bar of 2% and 22% for predicting no change", "least_change_taken_as_resolved": "4%"}, "mean coordination number": {"bar": "missed, with an error in a change of 13% (15% among films), against a bar of 10% and 69% for predicting no change", "least_change_taken_as_resolved": "17%"}}, "failed": {"Tauc gap, between like materials": "an error in a change of 29%, against a bar of 9% and 24% for predicting no change"}}, "atoms_in_the_cell": {"Ge": 20, "S": 47, "Sb": 20, "Sn": 13}, "density_g_per_cm3": 4.43, "youngs_modulus_gpa": 28.069, "mean_coordination": 2.8, "mean_bond_length_angstrom": 2.534, "formation_energy_ev_per_atom": -0.2, "bulk_modulus_gpa": 22.431, "shear_modulus_gpa": 10.867, "failures": [], "structure_from_the_learned_potential": {"cubic_cell_side_angstrom": 13.683, "positions_angstrom": {"Ge": [[10.79, 7.924, 12.338], [8.958, 4.204, 6.098], [8.414, 5.084, 13.405], [6.571, 0.593, 12.176], [6.243, 2.625, 10.801], [0.423, 4.81, 7.858], [1.112, 6.335, 2.633], [13.116, 9.571, 5.369], [13.257, 13.033, 6.802], [1.237, 2.026, 2.27], [11.03, 0.451, 4.275], [13.441, 9.058, 0.581], [3.403, 1.273, 0.805], [11.917, 5.837, 12.813], [11.159, 1.529, 0.535], [0.364, 5.437, 10.382], [9.806, 10.332, 4.596], [4.607, 4.322, 11.548], [4.203, 4.661, 1.295], [13.075, 12.362, 12.535]], "S": [[7.308, 5.602, 7.207], [0.44, 13.481, 8.806], [9.694, 8.646, 6.48], [0.201, 7.798, 10.091], [5.671, 6.12, 3.735], [1.08, 13.435, 5.263], [9.226, 2.548, 8.76], [5.447, 13.456, 5.234], [3.505, 8.447, 0.652], [4.112, 10.037, 11.052], [1.164, 0.006, 12.437], [3.013, 3.736, 13.015], [8.049, 0.68, 0.159], [3.584, 4.856, 9.589], [10.893, 2.674, 3.783], [8.635, 7.266, 12.49], [12.252, 11.039, 6.829], [5.182, 9.908, 3.419], [9.107, 5.813, 4.255], [8.769, 0.119, 3.746], [11.361, 0.601, 6.695], [12.829, 7.721, 6.516], [2.317, 4.352, 2.737], [1.476, 9.918, 4.545], [0.465, 10.362, 12.493], [12.138, 4.245, 6.819], [11.164, 9.321, 0.392], [10.545, 4.617, 0.421], [6.251, 10.813, 0.106], [3.526, 13.179, 2.468], [5.497, 6.255, 12.165], [11.839, 12.858, 0.743], [11.711, 5.03, 10.608], [7.115, 3.033, 5.021], [2.196, 10.365, 7.641], [11.302, 1.464, 11.808], [4.408, 0.127, 12.655], [1.655, 2.996, 7.209], [12.83, 5.629, 3.56], [11.796, 9.485, 3.588], [7.668, 11.498, 6.224], [8.573, 8.999, 3.048], [4.558, 7.731, 6.501], [5.081, 2.448, 1.936], [13.327, 2.754, 0.765], [6.487, 9.373, 8.509], [9.564, 11.574, 11.8]], "Sb": [[5.247, 11.141, 6.777], [5.357, 1.929, 8.36], [8.743, 10.29, 8.074], [0.643, 6.549, 13.646], [5.906, 8.688, 1.385], [1.231, 10.688, 2.22], [6.56, 9.874, 11.169], [2.72, 2.542, 9.328], [7.322, 12.499, 10.32], [2.78, 8.023, 8.283], [11.677, 8.905, 10.013], [13.537, 13.194, 3.033], [2.078, 11.734, 9.681], [1.314, 6.682, 6.239], [4.752, 12.893, 9.031], [7.532, 7.585, 4.939], [8.528, 3.895, 10.699], [11.278, 12.901, 10.644], [10.55, 6.611, 8.694], [7.797, 6.483, 9.622]], "Sn": [[8.325, 2.595, 2.725], [0.223, 2.34, 11.917], [3.565, 11.151, 13.46], [7.729, 0.724, 6.189], [3.744, 1.529, 4.153], [10.698, 7.142, 2.557], [9.101, 11.991, 0.647], [3.561, 7.785, 4.033], [13.23, 3.365, 4.559], [3.247, 7.541, 11.859], [11.77, 2.423, 8.659], [5.991, 12.409, 2.844], [4.992, 5.069, 6.059]]}}, "structure_relaxed_by_dft": {"cubic_cell_side_angstrom": 13.752, "positions_angstrom": {"Ge": [[11.171, 7.524, 12.431], [8.899, 4.226, 6.236], [8.544, 5.061, 13.476], [6.606, 0.63, 12.232], [6.229, 2.667, 10.874], [0.449, 4.835, 7.799], [1.031, 6.473, 3.079], [13.221, 9.681, 5.311], [13.453, 13.106, 6.86], [1.107, 1.639, 2.417], [10.723, 0.17, 4.419], [13.467, 9.221, 0.677], [3.335, 1.314, 0.721], [12.369, 5.376, 13.029], [11.304, 1.353, 0.652], [0.129, 5.441, 10.357], [9.865, 10.431, 4.437], [4.574, 4.381, 11.619], [4.026, 4.846, 1.356], [13.272, 12.401, 12.63]], "S": [[7.258, 5.658, 7.264], [0.543, 13.5, 8.902], [9.819, 8.889, 6.372], [0.184, 7.76, 9.941], [5.827, 6.26, 3.665], [1.264, 13.412, 5.34], [9.25, 2.435, 8.803], [5.216, 13.459, 5.319], [3.682, 8.629, 0.671], [4.268, 10.022, 11.105], [1.238, 0.018, 12.355], [2.902, 3.834, 13.032], [7.999, 0.723, 0.202], [3.593, 4.894, 9.623], [10.667, 2.464, 4.001], [8.912, 7.135, 12.448], [12.359, 11.15, 6.786], [5.296, 9.936, 3.451], [9.313, 5.913, 4.473], [8.25, 0.362, 3.649], [11.629, 0.652, 6.72], [12.962, 7.762, 6.381], [2.342, 4.536, 2.946], [1.544, 9.993, 4.511], [0.51, 10.371, 12.552], [12.23, 4.213, 6.781], [11.233, 9.22, 0.27], [10.52, 4.726, 0.788], [6.452, 10.942, 0.103], [3.518, 13.378, 2.476], [5.465, 6.285, 12.286], [12.074, 12.815, 0.781], [11.536, 5.026, 10.136], [6.989, 3.244, 5.064], [2.209, 10.385, 7.669], [11.307, 1.453, 11.953], [4.472, 0.123, 12.671], [1.696, 2.996, 7.21], [12.768, 5.34, 3.463], [11.91, 9.627, 3.531], [7.741, 11.713, 6.213], [8.659, 8.939, 2.933], [4.632, 7.907, 6.503], [4.949, 2.612, 1.902], [13.421, 2.592, 0.901], [6.749, 9.439, 8.553], [9.609, 11.715, 11.933]], "Sb": [[5.326, 11.271, 6.752], [5.229, 1.89, 8.47], [8.912, 10.493, 8.0], [0.712, 6.766, 0.347], [6.109, 8.807, 1.389], [1.257, 10.895, 2.229], [6.72, 9.926, 11.195], [2.612, 2.609, 9.417], [7.458, 12.613, 10.418], [2.836, 8.037, 8.25], [11.706, 8.772, 10.105], [13.524, 13.154, 3.288], [2.201, 11.75, 9.729], [1.36, 6.688, 6.095], [4.856, 12.897, 9.104], [7.648, 7.681, 4.9], [8.593, 3.844, 10.693], [11.406, 13.003, 10.817], [10.551, 6.649, 8.496], [7.866, 6.461, 9.662]], "Sn": [[8.195, 2.807, 2.748], [0.216, 2.414, 12.039], [3.664, 11.219, 13.49], [7.474, 0.832, 6.132], [3.546, 1.83, 4.025], [10.833, 6.944, 2.545], [8.995, 12.12, 0.697], [3.706, 7.895, 3.981], [13.061, 3.124, 4.547], [3.179, 7.551, 12.075], [11.842, 2.552, 8.784], [5.948, 12.579, 2.912], [5.014, 5.171, 5.958]]}}, "run_times": ["melt and quench on a learned NEP in LAMMPS, and an anneal on PET-MAD-S 1.6, 6 runs (100 atoms): 865 to 915 s each on 4 vCPUs (Intel Xeon).", "r²SCAN+rVV10 relaxation in VASP, 6 runs (100 atoms): 607 to 2,841 s each on 16 vCPUs (AMD EPYC, Intel Xeon).", "r²SCAN response to a field in VASP, 4 runs (100 atoms): 2,411 to 5,548 s each on 16 vCPUs (AMD EPYC, Intel Xeon).", "r²SCAN+rVV10 force constants in VASP, 4 runs (100 atoms): 430 to 770 s each on 16 vCPUs (AMD EPYC, Intel Xeon).", "r²SCAN+rVV10 elastic constants in VASP, 6 runs (100 atoms): 503 to 1,219 s each on 16 vCPUs (AMD EPYC, Intel Xeon).", "HSE06 levels in VASP, 4 runs (100 atoms): 139 to 270 s each on 16 vCPUs (AMD EPYC, Intel Xeon).", "r²SCAN optical spectrum in VASP, 4 runs (100 atoms): 383 to 882 s each on 16 vCPUs (AMD EPYC, Intel Xeon)."]}